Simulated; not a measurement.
{"formula": "YSc3C2S2", "space_group": "P3m1", "property": "relaxed structure and formation energy", "method": {"name": "r²SCAN", "program": "dft", "known_error": "On compounds other than oxides and halides in our tests, it missed measured formation enthalpies by 0.06 eV per atom and volumes by 1.6% on average. Its competing phases and elements may have used any of our builds. Put on one zero, their energies agreed within 0.13 meV per atom in nine of ten, but about one magnetic run in fifty ended in another state."}, "notes": ["A learned potential took the relaxation's first steps, and DFT finished it. No distortion of lower symmetry was looked for, except any that an order of spins or orbitals brings, so the crystal may be unstable against one.", "The hull is built from a list of measured and predicted phases of these elements, in the same method. Most of those were relaxed by a learned potential and then loosely by DFT, which in a few left the potential's cell as it was.", "In our tests the cohesive energies of 22 transition metals missed by 0.4 eV per atom on average, and a compound carries its elements' errors in proportion.", "A label such as Sc1 counts that element's sites, in the structure's order.", "Our list of phases has no other structure of this formula, so none was compared."], "caution": "Some of these results are doubtful; see the notes after them.", "values": {"formation_energy_eV_per_atom": -1.508, "energy_above_hull_meV_per_atom": 40, "cohesive_energy_eV_per_atom": 6.18, "band_gap_eV": 0.1, "gap_is_direct": false, "least_direct_gap_eV": 0.72, "density_g_per_cm3": 3.97, "volume_Å3_per_atom": 16.3, "magnetic_order": "none", "dimensions_of_bonding": 3, "is_polar": true, "nearest_neighbours_Å": {"Sc–C": 2.36, "Y–C": 2.45, "Sc–S": 2.67}, "neighbours": {"Y": "3 C at 2.45 Å, 3 S at 2.81 Å, 4 Sc (3 at 3.29 and 1 at 3.68 Å) and 6 Y at 3.52 Å [YC₃S₃ octahedron, angles 77 to 95°]", "Sc1": "3 C at 2.37 Å, 3 S at 2.67 Å, 9 Sc (3 at 3.16 and 6 at 3.52 Å) and 1 Y at 3.68 Å [ScC₃S₃ octahedron, angles 82 to 96°]", "Sc2": "3 C at 2.36 Å, 3 S at 2.68 Å and 10 Sc (3 at 3.16, 1 at 3.49 and 6 at 3.52 Å) [ScC₃S₃ octahedron, angles 82 to 96°]", "Sc3": "3 C at 2.37 Å, 3 S at 2.67 Å, 3 Y at 3.29 Å and 7 Sc (1 at 3.49 and 6 at 3.52 Å) [ScC₃S₃ octahedron, angles 82 to 96°]", "C1": "6 Sc (3 at 2.36 and 3 at 2.37 Å)", "C2": "3 Sc at 2.37 Å and 3 Y at 2.45 Å", "S1": "6 Sc (3 at 2.67 and 3 at 2.68 Å)", "S2": "3 Sc at 2.67 Å and 3 Y at 2.81 Å"}, "lowest_mixture_of_other_formulas": [{"formula": "Sc2CS", "space_group": "R-3m", "share_of_atoms": 0.75, "formation_energy_eV_per_atom": -1.551, "structure_is_from": "Alexandria"}, {"formula": "Y2CS", "space_group": "R-3m", "share_of_atoms": 0.25, "formation_energy_eV_per_atom": -1.54, "structure_is_from": "Alexandria"}], "energy_above_that_mixture_meV_per_atom": 40}, "structure": {"cell": {"a": 3.516, "c": 12.175}, "sites": [["Y", "1a", 0, 0, 0], ["Sc", "1a", 0, 0, 0.302], ["Sc", "1b", "1/3", "2/3", 0.5008], ["Sc", "1b", "1/3", "2/3", 0.7876], ["C", "1c", "2/3", "1/3", 0.4017], ["C", "1c", "2/3", "1/3", 0.8878], ["S", "1a", 0, 0, 0.6445], ["S", "1b", "1/3", "2/3", 0.1596]], "relaxed_in": "r²SCAN", "before_relaxation": {"source": "a calculated one from the Open Quantum Materials Database", "space_group": "P3m1", "cell": {"a": 3.518, "c": 12.203}, "sites": [["Y", "1a", 0, 0, 0], ["Sc", "1a", 0, 0, 0.3015], ["Sc", "1b", "1/3", "2/3", 0.5005], ["Sc", "1b", "1/3", "2/3", 0.787], ["C", "1c", "2/3", "1/3", 0.4014], ["C", "1c", "2/3", "1/3", 0.8872], ["S", "1a", 0, 0, 0.6437], ["S", "1b", "1/3", "2/3", 0.1593]]}}, "notes_on_the_results": {"notes": ["With a gap as narrow as this crystal's, r²SCAN can put the wrong valley lowest, as it does in Ge.", "Through its 3 C and 3 S, Y shares a face with 1 Sc, edges with 6 Y and 3 Sc, and corners with 9 Sc. Through its 3 C and 3 S, Sc1 shares a face with 1 Y, edges with 9 Sc, and corners with 6 Y and 3 Sc (Sc–C–Sc 180°). Through its 3 C and 3 S, Sc2 shares a face with 1 Sc, edges with 9 Sc, and corners with 9 Sc (Sc–C/S–Sc 135 to 180°). Through its 3 C and 3 S, Sc3 shares a face with 1 Sc, edges with 3 Y and 6 Sc, and corners with 3 Y and 6 Sc (Sc–S–Sc 135°).", "The formation energy is relative to hcp Y (ferromagnetic in r²SCAN, unlike the real metal; the moments lower that metal by about 40 meV per Y atom), hcp Sc (ferromagnetic in r²SCAN, unlike the real metal; the moments lower that metal by about 40 meV per Sc atom), graphite and orthorhombic S₈.", "No lower state came from starting with parallel spins.", "The band gap is indirect, from Γ to M. The least direct gap lies at M.", "In r²SCAN, a gap as narrow as this crystal's is often half the real one, or less."]}, "run_times": {"relaxation_and_ground_state": ["The learned potential PET-MAD, first guess at the structure, which DFT may not use (8 atoms): 9 s on 4 vCPUs (Intel Xeon).", "r²SCAN single point, 5 runs (8 atoms): from 6 s (300 k-points, light settings) to 14 s (300 k-points, spin-polarised, light settings) on 4 vCPUs (AMD EPYC), summing to 57 s.", "r²SCAN relaxation, 2 runs (8 atoms): 15 s (192 k-points, 6 steps) and 15 s (324 k-points, 4 steps) on 4 vCPUs (AMD EPYC).", "r²SCAN single point with band energies (8 atoms, 450 k-points, bands at 182 k-points): 10 s on 16 vCPUs (AMD EPYC).", "r²SCAN single point with band energies (8 atoms, 450 k-points, bands at 9 k-points): 15 s on 4 vCPUs (AMD EPYC).", "Together these used 10 vCPU-minutes."]}}